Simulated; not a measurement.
{"formula": "Sr5Mo2N7", "space_group": "P-1", "property": "point defect", "of": {"defect": "C on N's site", "site": ["N", "2i", 0.0318, 0.5518, 0.8234]}, "method": {"name": "HSE06 supercell at one k-point, with the atoms held where r²SCAN left them after a search in PBEsol, and corrected for its size", "program": "VASP 6.6.1, with our DFT code for the band gap and the permittivities, and pydefect 0.10.1 for the correction"}, "notes": ["Only the nearest neighbours are listed, so longer bonds may be left out.", "The remaining notes are on the crystal's structure and ground state.", "The gap in r²SCAN is typically 20 to 30% too narrow, by our tests."], "caution": "Some of these results are doubtful; see the notes after them.", "structure": {"cell": {"a": 6.453, "b": 9.26, "c": 9.316, "alpha": 64.71, "beta": 83.38, "gamma": 89.38}, "sites": [["Sr", "2i", 0.0959, 0.2087, 0.4241], ["Sr", "2i", 0.2057, 0.4158, 0.6483], ["Sr", "2i", 0.237, 0.0115, 0.0595], ["Sr", "2i", 0.3473, 0.5904, 0.1746], ["Sr", "2i", 0.3972, 0.845, 0.7383], ["Mo", "2i", 0.0783, 0.3563, 0.0252], ["Mo", "2i", 0.3802, 0.785, 0.4134], ["N", "2i", 0.0318, 0.5518, 0.8234], ["N", "2i", 0.0892, 0.8082, 0.9645], ["N", "2i", 0.15, 0.6729, 0.3989], ["N", "2i", 0.2694, 0.9491, 0.4584], ["N", "2i", 0.3476, 0.2991, 0.0514], ["N", "2i", 0.451, 0.1359, 0.783], ["N", "2i", 0.4672, 0.3465, 0.4223]], "relaxed_in": "r²SCAN", "starting_structure": "a measured one from the Crystallography Open Database"}, "values": {"host_band_gap_eV": 2.09, "stable_charges": [1, 0, -1], "transition_levels": [{"charges": "+1/0", "above_valence_band_eV": 0.2, "below_conduction_band_eV": 1.88}, {"charges": "0/-1", "above_valence_band_eV": 1.02, "below_conduction_band_eV": 1.07}]}, "ground_state": {"method": "r²SCAN", "program": "our DFT code", "energy_above_hull_meV_per_atom": 0, "magnetic_order": "none"}, "notes_on_the_results": {"notes": ["Charges from +1 to −1 were calculated, in a supercell of 56 atoms whose images lie 9.9 Å apart. There, at one mean-value k-point, away from Γ, VASP relaxed ten defect structures with PBEsol, and then, with r²SCAN, the best at each charge that the defect held. A relaxation stops, often at its first step in the second functional, once it is predicted to gain under 4 meV more in the first or 8 meV in the second, and that gain is counted. One that runs out of steps may have up to 50 meV left. The size correction (after Kumagai and Oba) uses a static permittivity of 12.0 to 18.0 by axis. Of three sites it is on the one that is lowest at a charge of −1, by 0.37 and 0.59 eV in PBEsol. Its other charges were started only there, and on another site its levels may differ. Of the seven sites that N has, only three were calculated.", "VASP then ran HSE06 on four of the defect's structures and on the perfect cell, with the atoms held. Those are the states that were stable in r²SCAN or might become so, and the hybrid hasn't tested any other charge. The valence-band top is the perfect cell's highest level, moved by r²SCAN's step from its k-point to the true top, and the gap of 2.1 eV is HSE06's by our DFT code.", "As the Fermi level rises through the gap, the defect's charge goes from +1 to 0, then −1. (+1/0) lies 0.20 eV above the valence-band top and 1.88 eV below the conduction-band bottom. (0/−1) lies 1.02 eV above the valence-band top and 1.07 eV below the conduction-band bottom.", "Counting from the valence-band top, the study from r²SCAN's energies, in the same gap, has (+1/0) at 0.25 eV; (0/−1) at 1.05 eV.", "At a charge of −1, it has 2 Mo at 2.03 to 2.07 Å, where N had 2 Mo at 2.00 to 2.03 Å. At a charge of 0, with one unpaired electron and 78% of the atoms' spin on two Mo, it has 2 Mo at 1.98 to 2.02 Å, where N had 2 Mo at 2.00 to 2.03 Å. At a charge of +1, it has 2 Mo at 1.95 to 1.98 Å, where N had 2 Mo at 2.00 to 2.03 Å.", "In the study in r²SCAN, the last hole at a charge of +1 is bound hardly more deeply, if at all, than one that traps itself in the perfect crystal, which gains 0.34 eV with its self-interaction avoided. So it may belong or pass to the host, and that charge may not be stable."], "on_the_method": {"known_error": "Only two deep acceptors' levels were checked, which were 0.06 and 0.13 eV deeper than measured."}}, "run_times": {"this_property": ["Our DFT code, r²SCAN single point (28 atoms, 24 k-points): 8 s on 16 vCPUs (AMD EPYC).", "Our DFT code, HSE06 single point with band energies (28 atoms, 36 k-points, bands at 2 k-points): 4.9 min on 32 vCPUs (AMD EPYC).", "Our DFT code, r²SCAN single point with band energies (28 atoms, 48 k-points, bands at 4 k-points): 15 s on 16 vCPUs (AMD EPYC).", "Our DFT code, r²SCAN DFPT Γ-point phonons, permittivity and Born charges with their ground state (28 atoms, 48 k-points, further k-points of its own for the field's response): 3.7 min on 16 vCPUs (AMD EPYC).", "pydefect, finite-size charge corrections, 26 runs: 2 to 3 s each on 4 vCPUs (AMD EPYC), summing to 54 s.", "Its runs, timed or not, include those on the perfect crystal, and the semilocal search for the defect's structures."]}}